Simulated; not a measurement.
{"material": "amorphous Zn₀.₆Sc₀.₄O₁.₀₃N₀.₁₁ on GaN", "family": "amorphous insulators on GaN and silicon carbide", "design": {"channel": "GaN", "host": "Zn", "guest": "Sc", "share": 0.4, "nitrogen": 0.1}, "what": "one periodic stack of amorphous Zn₀.₆Sc₀.₄O₁.₀₃N₀.₁₁ and GaN(0001), with two interfaces", "formula": "Ga120Sc24Zn36H18N128O69", "method": "Quenched from the melt with the learned potential PET-MAD, and partly relaxed in r²SCAN with the channel's inner planes held. The barriers use this stack's line-up, HSE06 edges for the channel, and dielectric-dependent PBE0 edges for the vibrating glass. The channel is two mirrored halves, whose backs are capped with hydrogen and face each other across a gap.", "check_against_measurements": {"summary": "Barriers for holes were compared with 18 photoemission values from three groups, mostly of simple oxides on GaN. A change of insulator within one group's values was 0.63 eV off, against 1.03 eV for predicting no change, but among the metal oxides alone it was hardly better than predicting no change. Barriers for electrons failed the same check (1.6 eV off, no better than no change), and oxynitrides, the interface's own dipole and the other properties are unchecked.", "properties": {"barrier for holes": {"bar": "missed, with an error in a change of 0.63 eV, where 0.5 was allowed and predicting no change gives 1.03", "least_change_taken_as_resolved": "0.65 eV"}}, "failed": {"barrier for electrons": "an error in a change of 1.63 eV, against a bar of 0.50 and 1.60 for predicting no change"}}, "known_limit": "Against 12 measured cases on GaN and SiC, ten of this method's conduction edges were within about 0.8 eV, as often high as low. MgO's was about 3 eV too low, and that of an oxide of Al and Ti 1.5 eV too high. So a change in the barrier for electrons between insulators was no better than predicting none.", "caveats": ["By our own rule, a cell is partly crystallised if its cations' strongest Bragg peak is over half a perfect crystal's. Glassy ones have 0.15 to 0.4 of it, and some lie between.", "The hybrid's gaps of these glasses can miss those of real films by about 2 eV either way. Silica's is 9.9 eV against a measured 8.9 (Afanas'ev and Stesmans, 2000), and MgO's barriers on GaN are 2.3 eV for holes and 0.1 for electrons, against a measured 1.2 and 2.8 (Supardan and colleagues, 2019)."], "against_photoemission": "This very pair wasn't compared. In the check's ZnO on GaN, the barrier for holes is 0.71 eV below one group's measured value. Nitrogen moves the valence edge, and this design may miss by another amount.", "quench_ps": 14.4, "partly_crystallised": false, "strongest_bragg_peak_of_the_cations": 0.214, "barriers_ev": {"electrons": 0.644, "holes": -0.118}, "r2scan_gap_at_one_k_point_ev": 1.623, "largest_force_left_ev_angstrom": 0.058, "structure_from_learned_potential": {"lattice_angstrom": [[9.567, 5.524, 0.0], [-9.567, 5.524, 0.0], [0.0, 0.0, 49.535]], "sites_fractional": [["Ga", 0.9998, 0.4982, 0.5656], ["Ga", 0.1673, 0.8328, 0.5658], ["Ga", 0.0046, 0.0024, 0.5669], ["Ga", 0.1696, 0.3342, 0.5659], ["Ga", 0.3368, 0.6708, 0.5666], ["Ga", 0.3342, 0.1711, 0.5666], ["Ga", 0.5019, 0.5034, 0.5654], ["Ga", 0.6705, 0.8367, 0.5664], ["Ga", 0.4996, 0.0034, 0.5671], ["Ga", 0.668, 0.3348, 0.5678], ["Ga", 0.8347, 0.6697, 0.5664], ["Ga", 0.8326, 0.1668, 0.5656], ["N", 0.1683, 0.6663, 0.5536], ["N", 0.3335, 0.001, 0.5536], ["N", 0.167, 0.1681, 0.5528], ["N", 0.3345, 0.5033, 0.5534], ["N", 0.5032, 0.8376, 0.5542], ["N", 0.5028, 0.337, 0.5531], ["N", 0.6686, 0.6702, 0.5533], ["N", 0.8367, 0.0016, 0.5538], ["N", 0.6664, 0.1673, 0.5535], ["N", 0.8345, 0.5024, 0.5536], ["N", 0.0018, 0.8349, 0.5536], ["N", 0.0009, 0.3322, 0.5534], ["Ga", 0.1669, 0.6666, 0.514], ["Ga", 0.3336, 0.0004, 0.5142], ["Ga", 0.1667, 0.1666, 0.5139], ["Ga", 0.3335, 0.5003, 0.514], ["Ga", 0.5006, 0.8343, 0.5143], ["Ga", 0.5006, 0.3337, 0.5141], ["Ga", 0.667, 0.667, 0.5139], ["Ga", 0.8342, 0.0002, 0.5142], ["Ga", 0.6662, 0.1668, 0.5142], ["Ga", 0.8329, 0.5, 0.5142], ["Ga", 0.0002, 0.8336, 0.5141], ["Ga", 0.0003, 0.3331, 0.5139], ["N", 0.0, 0.5, 0.5011], ["N", 0.1667, 0.8333, 0.5011], ["N", 0.0, 0.0, 0.5011], ["N", 0.1667, 0.3333, 0.5011], ["N", 0.3333, 0.6667, 0.5011], ["N", 0.3333, 0.1667, 0.5011], ["N", 0.5, 0.5, 0.5011], ["N", 0.6667, 0.8333, 0.5011], ["N", 0.5, 0.0, 0.5011], ["N", 0.6667, 0.3333, 0.5011], ["N", 0.8333, 0.6667, 0.5011], ["N", 0.8333, 0.1667, 0.5011], ["Ga", 0.0, 0.5, 0.4616], ["Ga", 0.1667, 0.8333, 0.4616], ["Ga", 0.0, 0.0, 0.4616], ["Ga", 0.1667, 0.3333, 0.4616], ["Ga", 0.3333, 0.6667, 0.4616], ["Ga", 0.3333, 0.1667, 0.4616], ["Ga", 0.5, 0.5, 0.4616], ["Ga", 0.6667, 0.8333, 0.4616], ["Ga", 0.5, 0.0, 0.4616], ["Ga", 0.6667, 0.3333, 0.4616], ["Ga", 0.8333, 0.6667, 0.4616], ["Ga", 0.8333, 0.1667, 0.4616], ["N", 0.1667, 0.6667, 0.4486], ["N", 0.3333, 1.0, 0.4486], ["N", 0.1667, 0.1667, 0.4486], ["N", 0.3333, 0.5, 0.4486], ["N", 0.5, 0.8333, 0.4486], ["N", 0.5, 0.3333, 0.4486], ["N", 0.6667, 0.6667, 0.4486], ["N", 0.8333, 1.0, 0.4486], ["N", 0.6667, 0.1667, 0.4486], ["N", 0.8333, 0.5, 0.4486], ["N", 0.0, 0.8333, 0.4486], ["N", 1.0, 0.3333, 0.4486], ["Ga", 0.1667, 0.6667, 0.4091], ["Ga", 0.3333, 1.0, 0.4091], ["Ga", 0.1667, 0.1667, 0.4091], ["Ga", 0.3333, 0.5, 0.4091], ["Ga", 0.5, 0.8333, 0.4091], ["Ga", 0.5, 0.3333, 0.4091], ["Ga", 0.6667, 0.6667, 0.4091], ["Ga", 0.8333, 1.0, 0.4091], ["Ga", 0.6667, 0.1667, 0.4091], ["Ga", 0.8333, 0.5, 0.4091], ["Ga", 0.0, 0.8333, 0.4091], ["Ga", 1.0, 0.3333, 0.4091], ["N", 0.0, 0.5, 0.3962], ["N", 0.1667, 0.8333, 0.3962], ["N", 0.0, 0.0, 0.3962], ["N", 0.1667, 0.3333, 0.3962], ["N", 0.3333, 0.6667, 0.3962], ["N", 0.3333, 0.1667, 0.3962], ["N", 0.5, 0.5, 0.3962], ["N", 0.6667, 0.8333, 0.3962], ["N", 0.5, 0.0, 0.3962], ["N", 0.6667, 0.3333, 0.3962], ["N", 0.8333, 0.6667, 0.3962], ["N", 0.8333, 0.1667, 0.3962], ["Ga", 0.0, 0.5, 0.3567], ["Ga", 0.1667, 0.8333, 0.3567], ["Ga", 0.0, 0.0, 0.3567], ["Ga", 0.1667, 0.3333, 0.3567], ["Ga", 0.3333, 0.6667, 0.3567], ["Ga", 0.3333, 0.1667, 0.3567], ["Ga", 0.5, 0.5, 0.3567], ["Ga", 0.6667, 0.8333, 0.3567], ["Ga", 0.5, 0.0, 0.3567], ["Ga", 0.6667, 0.3333, 0.3567], ["Ga", 0.8333, 0.6667, 0.3567], ["Ga", 0.8333, 0.1667, 0.3567], ["N", 0.1667, 0.6667, 0.3438], ["N", 0.3333, 1.0, 0.3438], ["N", 0.1667, 0.1667, 0.3438], ["N", 0.3333, 0.5, 0.3438], ["N", 0.5, 0.8333, 0.3438], ["N", 0.5, 0.3333, 0.3438], ["N", 0.6667, 0.6667, 0.3438], ["N", 0.8333, 1.0, 0.3438], ["N", 0.6667, 0.1667, 0.3438], ["N", 0.8333, 0.5, 0.3438], ["N", 0.0, 0.8333, 0.3438], ["N", 1.0, 0.3333, 0.3438], ["H", 0.3333, 1.0, 0.3232], ["H", 0.1667, 0.1667, 0.3232], ["H", 0.3333, 0.5, 0.3232], ["H", 0.5, 0.8333, 0.3232], ["H", 0.6667, 0.6667, 0.3232], ["H", 0.6667, 0.1667, 0.3232], ["H", 0.8333, 0.5, 0.3232], ["H", 0.0, 0.8333, 0.3232], ["H", 1.0, 0.3333, 0.3232], ["Ga", 0.9991, 0.4977, 0.9978], ["Ga", 0.1667, 0.8312, 0.0075], ["Ga", 0.0019, 0.9994, 0.998], ["Ga", 0.1703, 0.3396, 0.0002], ["Ga", 0.3388, 0.6705, 0.9975], ["Ga", 0.3346, 0.1687, 0.0067], ["Ga", 0.5008, 0.5014, 0.9986], ["Ga", 0.667, 0.8289, 0.9999], ["Ga", 0.5052, 0.0018, 0.9996], ["Ga", 0.6734, 0.3352, 0.998], ["Ga", 0.8354, 0.6674, 0.0012], ["Ga", 0.8357, 0.1641, 0.0003], ["N", 0.1691, 0.6649, 0.0123], ["N", 0.335, 0.0005, 0.0131], ["N", 0.1675, 0.1689, 0.0129], ["N", 0.3379, 0.5053, 0.0126], ["N", 0.5013, 0.8339, 0.0125], ["N", 0.5039, 0.3342, 0.0119], ["N", 0.6667, 0.6632, 0.0135], ["N", 0.8352, 0.9963, 0.013], ["N", 0.6691, 0.1682, 0.0131], ["N", 0.8364, 0.5008, 0.0127], ["N", 0.0026, 0.8356, 0.0139], ["N", 0.0011, 0.3339, 0.0127], ["Ga", 0.1669, 0.6635, 0.0527], ["Ga", 0.3353, 0.0003, 0.054], ["Ga", 0.1644, 0.1668, 0.0529], ["Ga", 0.3346, 0.5012, 0.0519], ["Ga", 0.5003, 0.8328, 0.0519], ["Ga", 0.5035, 0.3363, 0.0526], ["Ga", 0.6664, 0.6666, 0.0524], ["Ga", 0.833, 0.9992, 0.0521], ["Ga", 0.6676, 0.1675, 0.0521], ["Ga", 0.834, 0.4997, 0.052], ["Ga", 0.9983, 0.8339, 0.0534], ["Ga", 0.9996, 0.3332, 0.0521], ["N", 0.0, 0.5, 0.0654], ["N", 0.1667, 0.8333, 0.0654], ["N", 0.0, 0.0, 0.0654], ["N", 0.1667, 0.3333, 0.0654], ["N", 0.3333, 0.6667, 0.0654], ["N", 0.3333, 0.1667, 0.0654], ["N", 0.5, 0.5, 0.0654], ["N", 0.6667, 0.8333, 0.0654], ["N", 0.5, 0.0, 0.0654], ["N", 0.6667, 0.3333, 0.0654], ["N", 0.8333, 0.6667, 0.0654], ["N", 0.8333, 0.1667, 0.0654], ["Ga", 0.0, 0.5, 0.1049], ["Ga", 0.1667, 0.8333, 0.1049], ["Ga", 0.0, 0.0, 0.1049], ["Ga", 0.1667, 0.3333, 0.1049], ["Ga", 0.3333, 0.6667, 0.1049], ["Ga", 0.3333, 0.1667, 0.1049], ["Ga", 0.5, 0.5, 0.1049], ["Ga", 0.6667, 0.8333, 0.1049], ["Ga", 0.5, 0.0, 0.1049], ["Ga", 0.6667, 0.3333, 0.1049], ["Ga", 0.8333, 0.6667, 0.1049], ["Ga", 0.8333, 0.1667, 0.1049], ["N", 0.1667, 0.6667, 0.1178], ["N", 0.3333, 1.0, 0.1178], ["N", 0.1667, 0.1667, 0.1178], ["N", 0.3333, 0.5, 0.1178], ["N", 0.5, 0.8333, 0.1178], ["N", 0.5, 0.3333, 0.1178], ["N", 0.6667, 0.6667, 0.1178], ["N", 0.8333, 1.0, 0.1178], ["N", 0.6667, 0.1667, 0.1178], ["N", 0.8333, 0.5, 0.1178], ["N", 0.0, 0.8333, 0.1178], ["N", 1.0, 0.3333, 0.1178], ["Ga", 0.1667, 0.6667, 0.1573], ["Ga", 0.3333, 1.0, 0.1573], ["Ga", 0.1667, 0.1667, 0.1573], ["Ga", 0.3333, 0.5, 0.1573], ["Ga", 0.5, 0.8333, 0.1573], ["Ga", 0.5, 0.3333, 0.1573], ["Ga", 0.6667, 0.6667, 0.1573], ["Ga", 0.8333, 1.0, 0.1573], ["Ga", 0.6667, 0.1667, 0.1573], ["Ga", 0.8333, 0.5, 0.1573], ["Ga", 0.0, 0.8333, 0.1573], ["Ga", 1.0, 0.3333, 0.1573], ["N", 0.0, 0.5, 0.1702], ["N", 0.1667, 0.8333, 0.1702], ["N", 0.0, 0.0, 0.1702], ["N", 0.1667, 0.3333, 0.1702], ["N", 0.3333, 0.6667, 0.1702], ["N", 0.3333, 0.1667, 0.1702], ["N", 0.5, 0.5, 0.1702], ["N", 0.6667, 0.8333, 0.1702], ["N", 0.5, 0.0, 0.1702], ["N", 0.6667, 0.3333, 0.1702], ["N", 0.8333, 0.6667, 0.1702], ["N", 0.8333, 0.1667, 0.1702], ["Ga", 0.0, 0.5, 0.2097], ["Ga", 0.1667, 0.8333, 0.2097], ["Ga", 0.0, 0.0, 0.2097], ["Ga", 0.1667, 0.3333, 0.2097], ["Ga", 0.3333, 0.6667, 0.2097], ["Ga", 0.3333, 0.1667, 0.2097], ["Ga", 0.5, 0.5, 0.2097], ["Ga", 0.6667, 0.8333, 0.2097], ["Ga", 0.5, 0.0, 0.2097], ["Ga", 0.6667, 0.3333, 0.2097], ["Ga", 0.8333, 0.6667, 0.2097], ["Ga", 0.8333, 0.1667, 0.2097], ["N", 0.1667, 0.6667, 0.2226], ["N", 0.3333, 1.0, 0.2226], ["N", 0.1667, 0.1667, 0.2226], ["N", 0.3333, 0.5, 0.2226], ["N", 0.5, 0.8333, 0.2226], ["N", 0.5, 0.3333, 0.2226], ["N", 0.6667, 0.6667, 0.2226], ["N", 0.8333, 1.0, 0.2226], ["N", 0.6667, 0.1667, 0.2226], ["N", 0.8333, 0.5, 0.2226], ["N", 0.0, 0.8333, 0.2226], ["N", 1.0, 0.3333, 0.2226], ["H", 0.3333, 1.0, 0.2432], ["H", 0.1667, 0.1667, 0.2432], ["H", 0.3333, 0.5, 0.2432], ["H", 0.5, 0.8333, 0.2432], ["H", 0.6667, 0.6667, 0.2432], ["H", 0.6667, 0.1667, 0.2432], ["H", 0.8333, 0.5, 0.2432], ["H", 0.0, 0.8333, 0.2432], ["H", 1.0, 0.3333, 0.2432], ["Zn", 0.7313, 0.9082, 0.8934], ["Sc", 0.4821, 0.4798, 0.6771], ["N", 0.1616, 0.9534, 0.7129], ["Zn", 0.5032, 0.3369, 0.6146], ["O", 0.4384, 0.7734, 0.8117], ["O", 0.4932, 0.0021, 0.6058], ["Sc", 0.0448, 0.3044, 0.784], ["Zn", 0.7426, 0.5399, 0.7267], ["O", 0.6328, 0.9713, 0.6512], ["O", 0.5208, 0.5043, 0.9618], ["O", 0.3948, 0.5674, 0.8532], ["O", 0.9157, 0.6367, 0.8617], ["O", 0.821, 0.8216, 0.6536], ["Zn", 0.9927, 0.5686, 0.7774], ["Sc", 0.1802, 0.5057, 0.9405], ["Zn", 0.853, 0.461, 0.9367], ["Sc", 0.1789, 0.1705, 0.6294], ["Zn", 0.1198, 0.1793, 0.9458], ["O", 0.3367, 0.6787, 0.9599], ["O", 0.0942, 0.3444, 0.8641], ["O", 0.7461, 0.2327, 0.7111], ["Sc", 0.9859, 0.8351, 0.9352], ["Zn", 0.4643, 0.0311, 0.7641], ["O", 0.5704, 0.4099, 0.7056], ["O", 0.888, 0.632, 0.9168], ["O", 0.1693, 0.5274, 0.6466], ["O", 0.0543, 0.403, 0.6939], ["O", 0.1945, 0.6898, 0.8625], ["O", 0.6564, 0.8068, 0.9626], ["Zn", 0.327, 0.151, 0.8476], ["O", 0.8263, 0.1614, 0.6037], ["O", 0.818, 0.8316, 0.9181], ["Zn", 0.5134, 0.8409, 0.6219], ["N", 0.7441, 0.2799, 0.9073], ["Sc", 0.6202, 0.0771, 0.8828], ["O", 0.0997, 0.6017, 0.7408], ["Sc", 0.6754, 0.168, 0.6263], ["O", 0.1676, 0.8239, 0.6038], ["O", 0.3201, 0.7663, 0.6959], ["O", 0.291, 0.2198, 0.9218], ["Zn", 0.2752, 0.0296, 0.6807], ["O", 0.369, 0.3022, 0.8223], ["Sc", 0.3308, 0.5073, 0.6266], ["O", 0.4781, 0.113, 0.6758], ["Zn", 0.8249, 0.9786, 0.9475], ["O", 0.9773, 0.646, 0.6466], ["O", 0.5092, 0.8968, 0.8604], ["Zn", 0.608, 0.3354, 0.8992], ["Sc", 0.1993, 0.2859, 0.8929], ["O", 0.0128, 0.159, 0.8096], ["Zn", 0.8315, 0.5038, 0.6186], ["O", 0.3267, 0.3492, 0.6524], ["O", 0.1575, 0.1314, 0.8664], ["N", 0.0116, 0.9981, 0.9605], ["Zn", 0.2873, 0.0616, 0.9021], ["O", 0.4345, 0.6288, 0.7566], ["Zn", 0.2115, 0.9093, 0.7946], ["Sc", 0.6607, 0.3064, 0.6859], ["Sc", 0.675, 0.1524, 0.9436], ["Sc", 0.0554, 0.6794, 0.8918], ["O", 0.0684, 0.5128, 0.9063], ["O", 0.2467, 0.2676, 0.7553], ["Sc", 0.9984, 0.1488, 0.8477], ["O", 0.1907, 0.3578, 0.9636], ["O", 0.8196, 0.7286, 0.7105], ["Zn", 0.2391, 0.549, 0.8754], ["Zn", 0.7704, 0.6546, 0.8822], ["O", 0.7884, 0.3079, 0.6546], ["Sc", 0.6887, 0.6469, 0.941], ["Sc", 0.6655, 0.6729, 0.6273], ["Zn", 0.7687, 0.2859, 0.773], ["O", 0.9946, 0.173, 0.6455], ["O", 0.6782, 0.8415, 0.6045], ["Sc", 0.8419, 0.6581, 0.6738], ["O", 0.5024, 0.5138, 0.6034], ["Zn", 0.0117, 0.8362, 0.6246], ["Zn", 0.1526, 0.6567, 0.6209], ["Sc", 0.5478, 0.7526, 0.8447], ["Zn", 0.0274, 0.6585, 0.8324], ["Zn", 0.2428, 0.5617, 0.6833], ["Zn", 0.9933, 0.2175, 0.6824], ["Sc", 0.2078, 0.7911, 0.7255], ["O", 0.0304, 0.2291, 0.9152], ["N", 0.6294, 0.9731, 0.9163], ["O", 0.6048, 0.504, 0.9073], ["O", 0.495, 0.6405, 0.6507], ["Zn", 0.5078, 0.9565, 0.6815], ["O", 0.1785, 0.9973, 0.6473], ["Zn", 0.9696, 0.4731, 0.6647], ["O", 0.8586, 0.5043, 0.6956], ["N", 0.3301, 0.1779, 0.6041], ["Zn", 0.504, 0.8421, 0.944], ["O", 0.9973, 0.4865, 0.6031], ["Sc", 0.4544, 0.7401, 0.7238], ["O", 0.2256, 0.4724, 0.7948], ["O", 0.1469, 0.8761, 0.9099], ["Zn", 0.3147, 0.4388, 0.8243], ["O", 0.6922, 0.332, 0.9614], ["O", 0.3821, 0.5423, 0.7049], ["O", 0.294, 0.9824, 0.8312], ["Zn", 0.3256, 0.2214, 0.7885], ["O", 0.0146, 0.5039, 0.9611], ["O", 0.4996, 0.0048, 0.9631], ["O", 0.0098, 0.002, 0.6047], ["O", 0.3026, 0.4856, 0.9101], ["Zn", 0.8509, 0.0063, 0.6226], ["O", 0.7153, 0.7789, 0.8649], ["Zn", 0.4197, 0.4207, 0.9291], ["Sc", 0.9375, 0.4197, 0.7245], ["O", 0.9399, 0.2608, 0.7473], ["Zn", 0.7442, 0.9142, 0.6767], ["O", 0.8256, 0.1431, 0.9635], ["N", 0.3159, 0.0621, 0.7714], ["O", 0.8995, 0.0458, 0.703], ["O", 0.8502, 0.6887, 0.9647], ["O", 0.6183, 0.9093, 0.7084], ["O", 0.9256, 0.3851, 0.7958], ["Sc", 0.9337, 0.3042, 0.8931], ["Sc", 0.7687, 0.0944, 0.7302], ["Sc", 0.3125, 0.6713, 0.7819], ["Zn", 0.005, 0.3248, 0.6204], ["Zn", 0.344, 0.4459, 0.7412], ["O", 0.663, 0.5244, 0.6552], ["O", 0.8328, 0.678, 0.6041], ["O", 0.3455, 0.681, 0.6046], ["O", 0.8205, 0.1159, 0.8698], ["N", 0.1361, 0.7137, 0.8006], ["N", 0.6702, 0.3328, 0.606], ["Sc", 0.3353, 0.8353, 0.8382], ["O", 0.1761, 0.3385, 0.6037], ["O", 0.3692, 0.8318, 0.7497], ["Zn", 0.2335, 0.0985, 0.7394], ["Zn", 0.3185, 0.0087, 0.6171], ["Zn", 0.9741, 0.92, 0.7095], ["O", 0.8153, 0.4658, 0.7539], ["O", 0.6533, 0.0969, 0.7628], ["O", 0.4596, 0.1553, 0.8814]]}, "structure_after_r2scan": {"lattice_angstrom": [[9.567, 5.524, 0.0], [-9.567, 5.524, 0.0], [0.0, 0.0, 49.535]], "sites_fractional": [["Ga", 0.9982, 0.4963, 0.5657], ["Ga", 0.1661, 0.8309, 0.5659], ["Ga", 0.0031, 0.001, 0.567], ["Ga", 0.168, 0.3323, 0.566], ["Ga", 0.3352, 0.6692, 0.5666], ["Ga", 0.3328, 0.1693, 0.5667], ["Ga", 0.5003, 0.5017, 0.5655], ["Ga", 0.669, 0.8353, 0.5664], ["Ga", 0.4983, 0.0016, 0.5672], ["Ga", 0.6662, 0.3331, 0.5679], ["Ga", 0.8334, 0.6684, 0.5664], ["Ga", 0.8314, 0.1648, 0.5659], ["N", 0.1667, 0.6645, 0.5536], ["N", 0.3324, 0.9994, 0.5536], ["N", 0.1656, 0.1665, 0.5529], ["N", 0.3331, 0.5019, 0.5535], ["N", 0.5017, 0.8361, 0.5541], ["N", 0.5014, 0.3357, 0.5531], ["N", 0.6673, 0.6688, 0.5533], ["N", 0.8355, 0.0002, 0.5538], ["N", 0.6653, 0.1657, 0.5537], ["N", 0.8334, 0.501, 0.5537], ["N", 0.0009, 0.8338, 0.5536], ["N", 0.9995, 0.3305, 0.5534], ["Ga", 0.1668, 0.6664, 0.5141], ["Ga", 0.3336, 0.0003, 0.5143], ["Ga", 0.1666, 0.1665, 0.514], ["Ga", 0.3333, 0.5003, 0.5141], ["Ga", 0.5004, 0.8342, 0.5144], ["Ga", 0.5005, 0.3335, 0.5142], ["Ga", 0.6669, 0.667, 0.514], ["Ga", 0.834, 0.0001, 0.5143], ["Ga", 0.6661, 0.1667, 0.5143], ["Ga", 0.8328, 0.4999, 0.5143], ["Ga", 0.0001, 0.8336, 0.5142], ["Ga", 0.0, 0.3328, 0.514], ["N", 0.0, 0.5, 0.5011], ["N", 0.1667, 0.8333, 0.5011], ["N", 0.0, 0.0, 0.5011], ["N", 0.1667, 0.3333, 0.5011], ["N", 0.3333, 0.6667, 0.5011], ["N", 0.3333, 0.1667, 0.5011], ["N", 0.5, 0.5, 0.5011], ["N", 0.6667, 0.8333, 0.5011], ["N", 0.5, 0.0, 0.5011], ["N", 0.6667, 0.3333, 0.5011], ["N", 0.8333, 0.6667, 0.5011], ["N", 0.8333, 0.1667, 0.5011], ["Ga", 0.0, 0.5, 0.4616], ["Ga", 0.1667, 0.8333, 0.4616], ["Ga", 0.0, 0.0, 0.4616], ["Ga", 0.1667, 0.3333, 0.4616], ["Ga", 0.3333, 0.6667, 0.4616], ["Ga", 0.3333, 0.1667, 0.4616], ["Ga", 0.5, 0.5, 0.4616], ["Ga", 0.6667, 0.8333, 0.4616], ["Ga", 0.5, 0.0, 0.4616], ["Ga", 0.6667, 0.3333, 0.4616], ["Ga", 0.8333, 0.6667, 0.4616], ["Ga", 0.8333, 0.1667, 0.4616], ["N", 0.1667, 0.6667, 0.4486], ["N", 0.3333, 1.0, 0.4486], ["N", 0.1667, 0.1667, 0.4486], ["N", 0.3333, 0.5, 0.4486], ["N", 0.5, 0.8333, 0.4486], ["N", 0.5, 0.3333, 0.4486], ["N", 0.6667, 0.6667, 0.4486], ["N", 0.8333, 1.0, 0.4486], ["N", 0.6667, 0.1667, 0.4486], ["N", 0.8333, 0.5, 0.4486], ["N", 0.0, 0.8333, 0.4486], ["N", 1.0, 0.3333, 0.4486], ["Ga", 0.1667, 0.6667, 0.4091], ["Ga", 0.3333, 1.0, 0.4091], ["Ga", 0.1667, 0.1667, 0.4091], ["Ga", 0.3333, 0.5, 0.4091], ["Ga", 0.5, 0.8333, 0.4091], ["Ga", 0.5, 0.3333, 0.4091], ["Ga", 0.6667, 0.6667, 0.4091], ["Ga", 0.8333, 1.0, 0.4091], ["Ga", 0.6667, 0.1667, 0.4091], ["Ga", 0.8333, 0.5, 0.4091], ["Ga", 0.0, 0.8333, 0.4091], ["Ga", 1.0, 0.3333, 0.4091], ["N", 0.0, 0.5, 0.3962], ["N", 0.1667, 0.8333, 0.3962], ["N", 0.0, 0.0, 0.3962], ["N", 0.1667, 0.3333, 0.3962], ["N", 0.3333, 0.6667, 0.3962], ["N", 0.3333, 0.1667, 0.3962], ["N", 0.5, 0.5, 0.3962], ["N", 0.6667, 0.8333, 0.3962], ["N", 0.5, 0.0, 0.3962], ["N", 0.6667, 0.3333, 0.3962], ["N", 0.8333, 0.6667, 0.3962], ["N", 0.8333, 0.1667, 0.3962], ["Ga", 0.0, 0.5, 0.3567], ["Ga", 0.1667, 0.8333, 0.3567], ["Ga", 0.0, 0.0, 0.3567], ["Ga", 0.1667, 0.3333, 0.3567], ["Ga", 0.3333, 0.6667, 0.3567], ["Ga", 0.3333, 0.1667, 0.3567], ["Ga", 0.5, 0.5, 0.3567], ["Ga", 0.6667, 0.8333, 0.3567], ["Ga", 0.5, 0.0, 0.3567], ["Ga", 0.6667, 0.3333, 0.3567], ["Ga", 0.8333, 0.6667, 0.3567], ["Ga", 0.8333, 0.1667, 0.3567], ["N", 0.1667, 0.6667, 0.3438], ["N", 0.3333, 1.0, 0.3438], ["N", 0.1667, 0.1667, 0.3438], ["N", 0.3333, 0.5, 0.3438], ["N", 0.5, 0.8333, 0.3438], ["N", 0.5, 0.3333, 0.3438], ["N", 0.6667, 0.6667, 0.3438], ["N", 0.8333, 1.0, 0.3438], ["N", 0.6667, 0.1667, 0.3438], ["N", 0.8333, 0.5, 0.3438], ["N", 0.0, 0.8333, 0.3438], ["N", 1.0, 0.3333, 0.3438], ["H", 0.3333, 1.0, 0.3232], ["H", 0.1667, 0.1667, 0.3232], ["H", 0.3333, 0.5, 0.3232], ["H", 0.5, 0.8333, 0.3232], ["H", 0.6667, 0.6667, 0.3232], ["H", 0.6667, 0.1667, 0.3232], ["H", 0.8333, 0.5, 0.3232], ["H", 0.0, 0.8333, 0.3232], ["H", 1.0, 0.3333, 0.3232], ["Ga", 0.9952, 0.4966, 0.9975], ["Ga", 0.1646, 0.8307, 0.0068], ["Ga", 0.9998, 0.9996, 0.998], ["Ga", 0.1685, 0.3396, 0.9998], ["Ga", 0.3351, 0.6692, 0.9973], ["Ga", 0.3327, 0.1684, 0.0062], ["Ga", 0.4995, 0.5013, 0.9982], ["Ga", 0.6631, 0.8275, 0.9994], ["Ga", 0.5022, 0.0009, 0.9999], ["Ga", 0.6702, 0.334, 0.9981], ["Ga", 0.8328, 0.6679, 0.001], ["Ga", 0.832, 0.1627, 0.9997], ["N", 0.1657, 0.6637, 0.0122], ["N", 0.3325, 0.0002, 0.0133], ["N", 0.1661, 0.1693, 0.0129], ["N", 0.3364, 0.5049, 0.0124], ["N", 0.4981, 0.8325, 0.0127], ["N", 0.5018, 0.3342, 0.0121], ["N", 0.6643, 0.6633, 0.0135], ["N", 0.8321, 0.9955, 0.0128], ["N", 0.667, 0.1675, 0.0132], ["N", 0.8339, 0.5008, 0.0126], ["N", 0.0011, 0.8357, 0.0139], ["N", 0.9983, 0.3326, 0.0124], ["Ga", 0.1666, 0.6633, 0.0524], ["Ga", 0.335, 0.0002, 0.0538], ["Ga", 0.1644, 0.1671, 0.0527], ["Ga", 0.3345, 0.5013, 0.0517], ["Ga", 0.4999, 0.8325, 0.0518], ["Ga", 0.5031, 0.3362, 0.0524], ["Ga", 0.6659, 0.6665, 0.0522], ["Ga", 0.8325, 0.9992, 0.0518], ["Ga", 0.6676, 0.1674, 0.052], ["Ga", 0.8338, 0.4998, 0.0518], ["Ga", 0.9981, 0.8338, 0.0532], ["Ga", 0.9991, 0.333, 0.0517], ["N", 0.0, 0.5, 0.0654], ["N", 0.1667, 0.8333, 0.0654], ["N", 0.0, 0.0, 0.0654], ["N", 0.1667, 0.3333, 0.0654], ["N", 0.3333, 0.6667, 0.0654], ["N", 0.3333, 0.1667, 0.0654], ["N", 0.5, 0.5, 0.0654], ["N", 0.6667, 0.8333, 0.0654], ["N", 0.5, 0.0, 0.0654], ["N", 0.6667, 0.3333, 0.0654], ["N", 0.8333, 0.6667, 0.0654], ["N", 0.8333, 0.1667, 0.0654], ["Ga", 0.0, 0.5, 0.1049], ["Ga", 0.1667, 0.8333, 0.1049], ["Ga", 0.0, 0.0, 0.1049], ["Ga", 0.1667, 0.3333, 0.1049], ["Ga", 0.3333, 0.6667, 0.1049], ["Ga", 0.3333, 0.1667, 0.1049], ["Ga", 0.5, 0.5, 0.1049], ["Ga", 0.6667, 0.8333, 0.1049], ["Ga", 0.5, 0.0, 0.1049], ["Ga", 0.6667, 0.3333, 0.1049], ["Ga", 0.8333, 0.6667, 0.1049], ["Ga", 0.8333, 0.1667, 0.1049], ["N", 0.1667, 0.6667, 0.1178], ["N", 0.3333, 1.0, 0.1178], ["N", 0.1667, 0.1667, 0.1178], ["N", 0.3333, 0.5, 0.1178], ["N", 0.5, 0.8333, 0.1178], ["N", 0.5, 0.3333, 0.1178], ["N", 0.6667, 0.6667, 0.1178], ["N", 0.8333, 1.0, 0.1178], ["N", 0.6667, 0.1667, 0.1178], ["N", 0.8333, 0.5, 0.1178], ["N", 0.0, 0.8333, 0.1178], ["N", 1.0, 0.3333, 0.1178], ["Ga", 0.1667, 0.6667, 0.1573], ["Ga", 0.3333, 1.0, 0.1573], ["Ga", 0.1667, 0.1667, 0.1573], ["Ga", 0.3333, 0.5, 0.1573], ["Ga", 0.5, 0.8333, 0.1573], ["Ga", 0.5, 0.3333, 0.1573], ["Ga", 0.6667, 0.6667, 0.1573], ["Ga", 0.8333, 1.0, 0.1573], ["Ga", 0.6667, 0.1667, 0.1573], ["Ga", 0.8333, 0.5, 0.1573], ["Ga", 0.0, 0.8333, 0.1573], ["Ga", 1.0, 0.3333, 0.1573], ["N", 0.0, 0.5, 0.1702], ["N", 0.1667, 0.8333, 0.1702], ["N", 0.0, 0.0, 0.1702], ["N", 0.1667, 0.3333, 0.1702], ["N", 0.3333, 0.6667, 0.1702], ["N", 0.3333, 0.1667, 0.1702], ["N", 0.5, 0.5, 0.1702], ["N", 0.6667, 0.8333, 0.1702], ["N", 0.5, 0.0, 0.1702], ["N", 0.6667, 0.3333, 0.1702], ["N", 0.8333, 0.6667, 0.1702], ["N", 0.8333, 0.1667, 0.1702], ["Ga", 0.0, 0.5, 0.2097], ["Ga", 0.1667, 0.8333, 0.2097], ["Ga", 0.0, 0.0, 0.2097], ["Ga", 0.1667, 0.3333, 0.2097], ["Ga", 0.3333, 0.6667, 0.2097], ["Ga", 0.3333, 0.1667, 0.2097], ["Ga", 0.5, 0.5, 0.2097], ["Ga", 0.6667, 0.8333, 0.2097], ["Ga", 0.5, 0.0, 0.2097], ["Ga", 0.6667, 0.3333, 0.2097], ["Ga", 0.8333, 0.6667, 0.2097], ["Ga", 0.8333, 0.1667, 0.2097], ["N", 0.1667, 0.6667, 0.2226], ["N", 0.3333, 1.0, 0.2226], ["N", 0.1667, 0.1667, 0.2226], ["N", 0.3333, 0.5, 0.2226], ["N", 0.5, 0.8333, 0.2226], ["N", 0.5, 0.3333, 0.2226], ["N", 0.6667, 0.6667, 0.2226], ["N", 0.8333, 1.0, 0.2226], ["N", 0.6667, 0.1667, 0.2226], ["N", 0.8333, 0.5, 0.2226], ["N", 0.0, 0.8333, 0.2226], ["N", 1.0, 0.3333, 0.2226], ["H", 0.3333, 1.0, 0.2432], ["H", 0.1667, 0.1667, 0.2432], ["H", 0.3333, 0.5, 0.2432], ["H", 0.5, 0.8333, 0.2432], ["H", 0.6667, 0.6667, 0.2432], ["H", 0.6667, 0.1667, 0.2432], ["H", 0.8333, 0.5, 0.2432], ["H", 0.0, 0.8333, 0.2432], ["H", 1.0, 0.3333, 0.2432], ["Zn", 0.7078, 0.9002, 0.8941], ["Sc", 0.479, 0.481, 0.6767], ["N", 0.1518, 0.9484, 0.7121], ["Zn", 0.5005, 0.3343, 0.6151], ["O", 0.4138, 0.7698, 0.8109], ["O", 0.4917, 0.0002, 0.6057], ["Sc", 0.0109, 0.3023, 0.7877], ["Zn", 0.7337, 0.5408, 0.7258], ["O", 0.6262, 0.9682, 0.6515], ["O", 0.5191, 0.5023, 0.9616], ["O", 0.3704, 0.5699, 0.853], ["O", 0.8902, 0.6327, 0.8615], ["O", 0.8159, 0.8237, 0.6533], ["Zn", 0.969, 0.5689, 0.7779], ["Sc", 0.1684, 0.5024, 0.9399], ["Zn", 0.8396, 0.4531, 0.9361], ["Sc", 0.177, 0.168, 0.6296], ["Zn", 0.1138, 0.1802, 0.945], ["O", 0.3253, 0.6752, 0.96], ["O", 0.08, 0.3376, 0.8637], ["O", 0.7435, 0.2348, 0.7112], ["Sc", 0.9782, 0.8371, 0.9349], ["Zn", 0.4515, 0.0269, 0.7649], ["O", 0.5661, 0.4093, 0.7047], ["O", 0.871, 0.6291, 0.9179], ["O", 0.1651, 0.5236, 0.6467], ["O", 0.0489, 0.4027, 0.6946], ["O", 0.1671, 0.6871, 0.8611], ["O", 0.647, 0.8047, 0.9624], ["Zn", 0.3167, 0.1545, 0.8463], ["O", 0.8248, 0.1583, 0.6039], ["O", 0.8081, 0.8346, 0.9183], ["Zn", 0.5096, 0.8376, 0.6222], ["N", 0.7307, 0.2785, 0.9073], ["Sc", 0.6003, 0.0738, 0.8822], ["O", 0.0912, 0.6012, 0.7424], ["Sc", 0.674, 0.1652, 0.6263], ["O", 0.1658, 0.8211, 0.6037], ["O", 0.3106, 0.7629, 0.696], ["O", 0.283, 0.2236, 0.921], ["Zn", 0.2707, 0.0269, 0.6808], ["O", 0.348, 0.3031, 0.8215], ["Sc", 0.3274, 0.5047, 0.6264], ["O", 0.4735, 0.1112, 0.6759], ["Zn", 0.8199, 0.9743, 0.9483], ["O", 0.9743, 0.6442, 0.6465], ["O", 0.4886, 0.8981, 0.8591], ["Zn", 0.5919, 0.331, 0.8987], ["Sc", 0.1932, 0.2931, 0.8925], ["O", 0.9839, 0.1509, 0.8117], ["Zn", 0.8288, 0.5011, 0.6189], ["O", 0.3253, 0.3483, 0.6519], ["O", 0.1486, 0.1268, 0.8681], ["N", 0.0096, 0.0003, 0.9606], ["Zn", 0.2626, 0.0621, 0.8985], ["O", 0.413, 0.624, 0.7568], ["Zn", 0.1919, 0.9074, 0.7937], ["Sc", 0.6558, 0.3046, 0.6858], ["Sc", 0.6597, 0.145, 0.9433], ["Sc", 0.033, 0.6757, 0.8912], ["O", 0.0559, 0.512, 0.9052], ["O", 0.2521, 0.2678, 0.7527], ["Sc", 0.9804, 0.1361, 0.8495], ["O", 0.1868, 0.359, 0.9633], ["O", 0.8096, 0.7288, 0.7096], ["Zn", 0.2161, 0.55, 0.8755], ["Zn", 0.7433, 0.6481, 0.88], ["O", 0.785, 0.3047, 0.6549], ["Sc", 0.6861, 0.6426, 0.9397], ["Sc", 0.6626, 0.6715, 0.6267], ["Zn", 0.7456, 0.2869, 0.7727], ["O", 0.9938, 0.1719, 0.6458], ["O", 0.6748, 0.8401, 0.6043], ["Sc", 0.839, 0.659, 0.6735], ["O", 0.4992, 0.5116, 0.6032], ["Zn", 0.0109, 0.8344, 0.6242], ["Zn", 0.1488, 0.6536, 0.6211], ["Sc", 0.5255, 0.7531, 0.8437], ["Zn", 0.0043, 0.6571, 0.8321], ["Zn", 0.2368, 0.5602, 0.6834], ["Zn", 0.9873, 0.2169, 0.6825], ["Sc", 0.1969, 0.7891, 0.7255], ["O", 0.0258, 0.2381, 0.9156], ["N", 0.6059, 0.9676, 0.9156], ["O", 0.5919, 0.503, 0.906], ["O", 0.4923, 0.64, 0.65], ["Zn", 0.5008, 0.9538, 0.6817], ["O", 0.1755, 0.9933, 0.647], ["Zn", 0.965, 0.4709, 0.6652], ["O", 0.855, 0.5059, 0.6957], ["N", 0.3282, 0.1752, 0.6041], ["Zn", 0.4906, 0.8372, 0.9438], ["O", 0.9947, 0.4832, 0.6031], ["Sc", 0.4446, 0.7403, 0.7243], ["O", 0.1972, 0.467, 0.7953], ["O", 0.1308, 0.8738, 0.9084], ["Zn", 0.2872, 0.4348, 0.825], ["O", 0.6832, 0.3269, 0.9618], ["O", 0.3803, 0.5457, 0.7042], ["O", 0.2739, 0.9823, 0.8303], ["Zn", 0.3154, 0.2234, 0.7875], ["O", 0.0038, 0.4995, 0.9608], ["O", 0.488, 0.0006, 0.9638], ["O", 0.0074, 0.9998, 0.6046], ["O", 0.2941, 0.4894, 0.91], ["Zn", 0.8492, 0.0011, 0.6236], ["O", 0.6923, 0.7777, 0.8645], ["Zn", 0.4091, 0.4238, 0.9295], ["Sc", 0.9318, 0.4201, 0.7253], ["O", 0.9271, 0.2627, 0.7493], ["Zn", 0.7362, 0.9119, 0.6773], ["O", 0.8124, 0.1359, 0.9631], ["N", 0.3037, 0.0603, 0.7712], ["O", 0.891, 0.0461, 0.7034], ["O", 0.8459, 0.6945, 0.9649], ["O", 0.6106, 0.9098, 0.7089], ["O", 0.8931, 0.3849, 0.7978], ["Sc", 0.9194, 0.2996, 0.8927], ["Sc", 0.7604, 0.095, 0.7311], ["Sc", 0.2865, 0.6649, 0.781], ["Zn", 0.0028, 0.3221, 0.6206], ["Zn", 0.3362, 0.4463, 0.7402], ["O", 0.6616, 0.5255, 0.6545], ["O", 0.8307, 0.676, 0.604], ["O", 0.3419, 0.6782, 0.6045], ["O", 0.8056, 0.1121, 0.8702], ["N", 0.1137, 0.7125, 0.8004], ["N", 0.6679, 0.3305, 0.606], ["Sc", 0.3123, 0.8335, 0.8373], ["O", 0.1736, 0.3354, 0.6036], ["O", 0.3582, 0.8315, 0.7495], ["Zn", 0.2311, 0.097, 0.7381], ["Zn", 0.3172, 0.0063, 0.6175], ["Zn", 0.9662, 0.9206, 0.7092], ["O", 0.8018, 0.4661, 0.7533], ["O", 0.6411, 0.0969, 0.7628], ["O", 0.4467, 0.1551, 0.8801]]}, "definitions": "The barrier for holes is the channel's valence edge less the insulator's, and that for electrons is the insulator's conduction edge less the channel's. By our own rule, the glass's valence edge passes over one filled level for every 20 anions, which in oxides usually puts it 0.2 to 0.7 eV under the highest, and with nitrogen can put it further. Its conduction edge passes over up to as many empty levels that are spread over fewer than ten atoms.", "run_times": ["r²SCAN and HSE06 on the channel's crystal (4 atoms): 11 s on 16 vCPUs (Intel Xeon).", "melt, quench and vibrations of the glass with PET-MAD, 6 runs (124 atoms): 908 to 1,030 s each on 4 vCPUs (Intel Xeon).", "r²SCAN relaxation of the glass in the DFT code, 6 runs (124 atoms): 237 to 978 s each on 16 vCPUs (Intel Xeon).", "levels of the glass in the DFT code, once with HSE06 and twice with dielectric-dependent PBE0, 6 runs (124 atoms): 455 to 862 s each on 16 vCPUs (AMD EPYC, Intel Xeon).", "melt and quench of the insulator on the channel with PET-MAD, 10 runs (305 atoms): 1,320 to 2,034 s each on 16 vCPUs (AMD EPYC).", "r²SCAN relaxation of the stack in the DFT code, 10 runs (395 atoms): 341 to 749 s each on 16 vCPUs (AMD EPYC, Intel Xeon)."]}